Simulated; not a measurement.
{"formula": "CrMn2SbN", "space_group": "P4/mmm", "property": "magnetic moments under pressure", "method": {"name": "r²SCAN, from cells of slightly less and more volume with the shape and atoms relaxed, at 0 K", "program": "dft", "known_error": "In our tests of r²SCAN on three strongly magnetic metals, the net moment's fall with pressure was within 12% of the measured one in two of them, but three times too small in YFe₂, and in 29 crystals whose d ln m/d ln V was 1 or more, another meta-GGA found no magnetic order in half, and typically differed by a factor of two in the rest."}, "notes": ["r²SCAN can give V, Cr or Mn moments that are too large, or that the real metal lacks, and may then make it far too soft. In one test, on ten metals in which a third or more of the atoms were of those elements and had at least 1 μB, three bulk moduli were 24 to 43% below the measured ones, and the rest within 18%.", "The values leave out spin–orbit coupling.", "The remaining notes are on the crystal's structure and ground state.", "r²SCAN can give a metal moments that are too large, or that the real one lacks, and can choose the wrong order.", "r²SCAN's large moments on Mn made several metals' volumes over 5% too large in our tests."], "caution": "The crystal's structure or ground state is in some doubt; see the notes after the results.", "values": {"log_moment_slope_with_log_volume": 0.65, "hydrostatic_bulk_modulus_GPa": 91.3}, "structure": {"cell": {"a": 4.154, "c": 4.207}, "sites": [["Cr", "1a", 0, 0, 0], ["Mn", "2e", 0, 0.5, 0.5], ["Sb", "1c", 0.5, 0.5, 0], ["N", "1b", 0, 0, 0.5]], "relaxed_in": "r²SCAN", "starting_structure": "a calculated one from the Alexandria database"}, "ground_state": {"method": "r²SCAN", "program": "dft", "energy_above_hull_meV_per_atom": 86, "magnetic_order": "antiferromagnetic"}, "notes_on_the_results": {"notes": ["With 2% less and more volume (steps of 0.02 in ln V), and the shape and atoms relaxed, in the same magnetic order, the pressure changes by +1.89 and −1.76 GPa, which is a bulk modulus of 91.3 GPa. Each 1% of volume changes a by 0.33% and c by 0.33%.", "The integral of the spin density's size, which is 2.40 μB per atom, changes by −1.33% when squeezed and by +1.26% when stretched, so d ln m/d ln V is 0.65.", "The remaining notes are on the crystal's structure and ground state.", "In its magnetic order, a distortion shifts atoms by up to 0.09 Å, which is averaged out in the structure that is given."]}, "run_times": {"this_property": ["r²SCAN relaxation in a fixed cell, 5 runs (10 atoms, 576 k-points, spin-polarised): from 23 s (1 step) to 31 s (2 steps) on 16 vCPUs (Intel Xeon), summing to 2.2 min."]}}